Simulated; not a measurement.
{"formula": "Li3NdSb2", "space_group": "P-3m1", "property": "Seebeck coefficient against doping and temperature", "of": {"carriers": "holes"}, "method": {"name": "Boltzmann equation at a constant relaxation time, on HSE06's bands without spin–orbit coupling, as our own script fitted them to its levels and r²SCAN's", "program": "Our DFT code and BoltzTraP2 26.3.1", "known_error": "In our tests on five undoped semimetals at 300 K, it had the wrong sign in two, and missed the measured coefficients by 8 to 79 μV/K, while it gave another, Fe₂VAl, a false gap of about 1 eV. In later tests with our DFT code on ScAs and WSi₂, whose bands overlap by over 1 eV, it had the right signs, and missed their small coefficients by up to 7 μV/K. Our only test on a doped crystal whose bands overlap by over 0.1 eV in r²SCAN was Cu₃SbSe₄, which is really a semiconductor, and there it missed measured coefficients by up to 370 μV/K. Those tests were with spin–orbit coupling."}, "notes": ["BoltzTraP2 interpolated the bands from 299 k-points that symmetry leaves distinct, and misses further points near the edges by about 2 meV.", "Each mass is that of one parabolic band with as many holes and the same conductivity or Seebeck coefficient. Those are of the holes alone, and count the undoped crystal's own among them.", "The values without an axis are for grains of all orientations side by side.", "While one sign of carrier conducts, the coefficient depends on how the relaxation time changes with energy, and not on its length. The second set of values has scattering in proportion to the density of states, which in doped crystals missed measurements by more, nearly always falling short, and sometimes had the wrong sign.", "Doping only moves the Fermi level in the static crystal's bands, which is crude at 10²¹ per cm³. Phonon drag and polarons are left out, and whether the crystal can be so doped or so heated isn't calculated.", "The remaining notes are on the crystal's structure and ground state.", "Nd is calculated as trivalent, with its 4f electrons held in the core, so their moment and levels are left out. Its PAW file is pslibrary's, regenerated with an added f projector that was set by agreement with VASP.", "The ground state's values with spin–orbit coupling are our DFT code's without it, plus the changes that VASP finds in r²SCAN, since our DFT code can't add it with our PAW files that hold 4f electrons in the core."], "caution": "Some of these results are doubtful; see the notes after them.", "structure": {"cell": {"a": 4.592, "c": 7.353}, "sites": [["Li", "1a", 0, 0, 0], ["Li", "2d", "1/3", "2/3", 0.1451], ["Nd", "1b", 0, 0, 0.5], ["Sb", "2d", "1/3", "2/3", 0.7556]], "relaxed_in": "r²SCAN", "starting_structure": "a calculated one from the Materials Project"}, "values": {"net_doping_per_cm3": [1e+18, 1e+19, 1e+20, 1e+21], "seebeck_coefficient_microvolt_per_K": {"300 K": [40, 154, 50, null], "600 K": [-7, 59, 102, null], "900 K": [-8, 20, 129, null]}, "seebeck_coefficient_with_scattering_by_density_of_states_microvolt_per_K": {"300 K": [136, 119, 24, null], "600 K": [93, 106, 49, null], "900 K": [78, 83, 68, null]}, "seebeck_coefficient_by_axis_microvolt_per_K": {"a": {"300 K": [-164, 124, 65, null], "600 K": [-159, -81, 135, null], "900 K": [-126, -94, 146, null]}, "c": {"300 K": [175, 163, 44, null], "600 K": [127, 148, 88, null], "900 K": [118, 127, 119, null]}}, "conductivity_over_relaxation_time_1e18_per_ohm_m_s": {"300 K": [0.52, 1.3, 11, null], "600 K": [2.6, 2.8, 10, null], "900 K": [5.7, 5.8, 11, null]}, "conductivity_over_relaxation_time_by_axis_1e18_per_ohm_m_s": {"a": {"300 K": [0.31, 0.46, 4.5, null], "600 K": [1.8, 1.6, 4.9, null], "900 K": [4.4, 4.2, 6.1, null]}, "c": {"300 K": [0.95, 3.0, 23, null], "600 K": [4.1, 5.1, 22, null], "900 K": [8.3, 9.0, 20, null]}}, "undoped_seebeck_coefficient_microvolt_per_K": {"300 K": -16, "600 K": -15, "900 K": -11}, "undoped_seebeck_coefficient_with_scattering_by_density_of_states_microvolt_per_K": {"300 K": 116, "600 K": 90, "900 K": 77}, "undoped_seebeck_coefficient_by_axis_microvolt_per_K": {"a": {"300 K": -212, "600 K": -166, "900 K": -130}, "c": {"300 K": 148, "600 K": 124, "900 K": 117}}, "undoped_conductivity_over_relaxation_time_1e18_per_ohm_m_s": {"300 K": 0.51, "600 K": 2.6, "900 K": 5.7}, "undoped_conductivity_over_relaxation_time_by_axis_1e18_per_ohm_m_s": {"a": {"300 K": 0.35, "600 K": 1.8, "900 K": 4.4}, "c": {"300 K": 0.83, "600 K": 4.0, "900 K": 8.2}}, "undoped_carriers_of_each_sign_per_cm3": {"300 K": 2.2e+18, "600 K": 1.2e+19, "900 K": 3e+19}, "fermi_level_below_the_valence_band_top_eV": {"300 K": [-0.01, 0.04, 0.2, null], "600 K": [0.0, 0.03, 0.19, null], "900 K": [0.02, 0.04, 0.17, null]}, "conductivity_mass_in_electron_masses": {"300 K": [0.22, 0.23, 0.26, null], "600 K": [0.24, 0.24, 0.27, null], "900 K": [0.27, 0.27, 0.28, null]}, "seebeck_mass_in_electron_masses": {"300 K": [0.35, 0.35, 0.36, null], "600 K": [0.37, 0.37, 0.41, null], "900 K": [0.42, 0.42, 0.47, null]}, "highest_power_factor_over_relaxation_time_1e10_W_per_m_K2_s": {"300 K": 5.1, "600 K": 19, "900 K": 39}, "doping_at_that_power_factor_per_cm3": {"300 K": 4e+20, "600 K": 6e+20, "900 K": 7e+20}, "seebeck_coefficient_at_that_power_factor_microvolt_per_K": {"300 K": 37, "600 K": 59, "900 K": 83}, "with_a_coefficient_of_at_least_100_microvolt_per_K": {"highest_power_factor_over_relaxation_time_1e10_W_per_m_K2_s": {"300 K": 3.8, "600 K": 11, "900 K": 36}, "doping_at_that_power_factor_per_cm3": {"300 K": 2e+19, "600 K": 1e+20, "900 K": 4e+20}, "seebeck_coefficient_at_that_power_factor_microvolt_per_K": {"300 K": 116, "600 K": 101, "900 K": 101}}}, "ground_state": {"method": "r²SCAN", "program": "our DFT code", "energy_above_hull_meV_per_atom": 0, "magnetic_order_without_4f_moments": "none"}, "notes_on_the_results": {"notes": ["The bands are r²SCAN's, corrected by a fit to HSE06's own levels at 60 k-points. Near the edges the fit misses a point that is left out of it by about 1 meV, on average.", "The bands have a gap of 0.07 eV, against an overlap of 0.03 eV in r²SCAN. A narrow gap or an overlap can change much with the method, and these results with it. The 4f electrons of Nd are held in the core. That leaves out their moments, which would scatter the carriers, and their levels, which may lie in the gap and trap them.", "Within 0.3 eV of their top, the valence bands have maxima at Γ (one valley).", "These bands leave out spin–orbit coupling, which our DFT code can't give with the PAW files that we made to hold 4f in the core. It would change the coefficient wherever it splits or moves a band's edge. In VASP's r²SCAN, the bands have an overlap of 0.17 eV with it, and a gap or overlap of under 0.05 eV without.", "If the real crystal has a gap, even HSE06 may leave it too narrow or closed, since the structure was relaxed without one, which can move the bonds that set it.", "The undoped crystal's own electrons and holes change the coefficient by 10 μV/K or more up to 10¹⁹ per cm³ at 300 K, up to 10¹⁹ at 600 K and up to 10²⁰ at 900 K, and the second set's often at heavier doping and lower temperature too. Those values, of which some even have their sign reversed, hang on the gap, and on giving electrons and holes the same relaxation time.", "The undoped values hang on the gap, and the coefficient above all on the assumption that electrons and holes have the same relaxation time. At 300, 600 and 900 K the two sets disagree even in its sign, so the bands alone don't settle it.", "A null Seebeck coefficient at one doping is where the Fermi level would lie over 0.5 eV beyond the gap, which wasn't calculated.", "The highest power factor is sought among the dopings of 10¹⁷ to 10²¹ per cm³ that give the coefficient the carriers' own sign, and leave the Fermi level within 0.5 eV of the gap. At 600 and 900 K it is still rising at one of those limits. At 300, 600 and 900 K its coefficient is under 100 μV/K in size, so the carriers' own conduction of heat would leave a poor thermoelectric.", "The remaining notes are on the crystal's structure and ground state.", "The ground state's bands, in r²SCAN, touch or overlap only slightly, and that functional can close a real gap."]}, "run_times": {"this_property": ["Our DFT code, r²SCAN single point with band energies, 5 runs (6 atoms, 450 k-points): from 10 s (bands at 34 k-points) to 16 s (bands at 129 k-points) on 4 vCPUs (AMD EPYC), summing to 62 s.", "Gaussian-process model of a hybrid's correction to the bands, 3 runs: 1 to 2 s each on 4 vCPUs (AMD EPYC), summing to 5 s.", "Our DFT code, HSE06 single point with band energies, 2 runs (6 atoms, 75 k-points, light settings): 1.8 min (bands at 20 k-points) and 2.1 min (bands at 28 k-points) on 16 vCPUs (AMD EPYC).", "BoltzTraP2, band interpolation and Boltzmann transport (6 atoms, 5 bands, 299 irreducible k-points): 22 s on 4 vCPUs (AMD EPYC).", "BoltzTraP2, band interpolation and search for valleys (6 atoms, 5 bands, 299 irreducible k-points): 19 s on 4 vCPUs (AMD EPYC).", "Together these used 69 vCPU-minutes."]}}